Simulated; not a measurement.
{"formula": "TlCu2MnCl8", "space_group": "P-1", "property": "refractive index and optical absorption", "method": {"name": "r²SCAN+U+rVV10 by independent particles, moved to HSE06's gap, without excitons, local fields, phonons or spin–orbit coupling", "program": "dft", "known_error": "We have no test on magnets, and in our tests on 54 other crystals with direct gaps over 1.2 eV, it missed the refractive index measured below the gap by 3% on average."}, "notes": ["HSE06 can hold up moments and open a false gap in a compound that is really a metal, as many with one d electron or a mixed valence are.", "The onsets share the error of HSE06's gap. In our tests on 44 magnetic insulators of 3d metals, HSE06 missed the measured gap, mostly an edge of absorption, by 0.7 eV on average, and was usually too wide.", "The remaining notes are on the crystal's structure and ground state.", "r²SCAN binds monovalent Cu in halides too weakly against divalent Cu and the metal, by 0.3 to 0.5 eV for each Cu atom in our tests against measurement. So it makes the real CuCl, CuBr and CuI unstable, and halides with less Cu too stable.", "r²SCAN+U+rVV10 can choose the wrong magnetic order, or give one to a crystal that really has none."], "caution": "Some of these results are doubtful; see the notes after them.", "structure": {"cell": {"a": 5.795, "b": 6.274, "c": 8.512, "alpha": 72.37, "beta": 77.05, "gamma": 85.3}, "sites": [["Tl", "1a", 0, 0, 0], ["Cu", "2i", 0.5465, 0.5028, 0.7963], ["Mn", "1g", 0, 0.5, 0.5], ["Cl", "2i", 0.1337, 0.5148, 0.7667], ["Cl", "2i", 0.2688, 0.7676, 0.3278], ["Cl", "2i", 0.2916, 0.2377, 0.4541], ["Cl", "2i", 0.4805, 0.2409, 0.056]], "relaxed_in": "r²SCAN+U+rVV10 (U = 1.7 eV on Mn)", "starting_structure": "a calculated one from the Alexandria database"}, "values": {"refractive_index_at_long_wavelengths": 2.07, "electronic_permittivity": 4.3, "refractive_index_at_589_nm": 2.26, "refractive_index_at_589_nm_by_polarisation": {"at 26° from a": 1.94, "at 28° from b": 2.3, "at 58° from c": 2.49}, "birefringence_at_long_wavelengths": 0.264, "birefringence_at_589_nm": 0.552, "abbe_number": null, "onset_of_direct_absorption_at_1_per_μm_eV": 1.76, "onset_above_band_gap_eV": 0.15, "onset_of_direct_absorption_at_10_per_μm_eV": 2.43, "direct_absorption_at_589_nm_per_μm": 3.1, "efficiency_of_an_ideal_solar_cell_0.5_μm_thick_by_direct_absorption_percent": 24.8}, "ground_state": {"method": "r²SCAN+U+rVV10", "program": "dft", "energy_above_hull_meV_per_atom": 79, "magnetic_order": "antiferromagnetic"}, "notes_on_the_results": {"notes": ["Every transition is moved up by 1.24 eV, which makes the least direct gap 1.71 eV, as in HSE06. The band gap in HSE06 is 1.61 eV, and without phonons nothing is absorbed between the two.", "The transition across r²SCAN+U+rVV10's least direct gap is forbidden or nearly so: its Kane energy 2|p|²/m is under 0.01 eV. No transition at that point up to 3.0 eV higher has a mean Kane energy of 1 eV.", "Some polarisation reaches 1 per μm at 1.73 eV, and at 1.86 eV all of them do, a spread of 0.12 eV. The first polarisation lies at 44° from a and the last at 38° from c, 75° apart.", "Up to 9 eV, the mean ε₂, smoothed by 0.1 eV, has 6 peaks, of which the lowest in energy and the most prominent are 2.3 at 2.6 eV, 2.1 at 3.8 eV, 2.2 at 5.9 eV and 3.6 at 7.7 eV.", "Light of 589 nm lies above the direct gap, so the index there is the real part of a complex one, which we haven't tested and which can change fast with the wavelength. The mean index rises by 0.0456 from 656 to 486 nm, for an Abbe number of 27.6, which doesn't count, since the crystal absorbs at or near those wavelengths.", "Sunlight (AM1.5G) offers 25.0 mA/cm² above the band gap of 1.61 eV, of which a film 500 nm thick on a mirror, with no reflection at its front, absorbs 20.5 by direct transitions. With only the radiative loss of a perfect absorber with that gap, a film's efficiency would be 24.8%. That is as uncertain as the absorption near the edge.", "The shift exceeds the gap that it corrects, so the strength of the absorption near the edge is uncertain. Where that absorption is strong, the index is uncertain too, even at long wavelengths. In a magnet one shift for all transitions is crude, and those within an ion's own shell, which colour many such crystals, are missing. If p, d or f levels of Tl form a band edge, spin–orbit coupling mixes them, which can brighten a weak or forbidden transition, though not one that parity forbids, and can shrink the spread between polarisations.", "The remaining notes are on the crystal's structure and ground state.", "The crystal's relaxation moved far from the starting structure.", "The crystal has moments on Cu, which has no U, and in our tests on such compounds the gap in r²SCAN+U+rVV10 was typically a third of HSE06's."]}, "run_times": {"this_property": ["HSE06 single point with band energies (24 atoms, 18 k-points, bands at 8 k-points, spin-polarised): 76 s on 32 vCPUs (Intel Xeon).", "r²SCAN+U+rVV10 single point with independent-particle optics (24 atoms, 80 k-points, 238 bands, k·p interpolation between the k-points, spin-polarised): 90 s on 16 vCPUs (AMD EPYC).", "r²SCAN+U+rVV10 single point with independent-particle optics (24 atoms, 80 k-points, 1 k-point for the optics, 40 empty bands, spin-polarised): 4.2 min on 16 vCPUs (Intel Xeon).", "Together these used 2.2 vCPU-hours."]}}